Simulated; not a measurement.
{"formula": "AgZn2F5", "space_group": "Cmcm", "property": "phonon spectrum", "method": {"name": "harmonic phonons by finite displacements in r²SCAN", "program": "The DFT code for the forces and phonopy 4.13 for the interpolation, with our own scripts for the force constants and sums", "known_error": "In our tests of r²SCAN on insulators without moments, the highest optical frequency at Γ, without any longitudinal shift, was typically 1.3% from the measured one (91 crystals) and the entropy at 298 K 1.2% (62), with nine in ten within about 6 and 4%, but one soft polar mode was 30% too low."}, "notes": ["The force constants are from frozen waves at 6 distinct wavevectors, on a superlattice that is at least 7 Å across.", "The LO–TO splitting is from Born charges and ε∞ found by perturbation theory with r²SCAN.", "The optical frequencies at Γ are without the shift of the longitudinal modes.", "On a superlattice under 10 Å across the displacements may be off by 5% or more, since it has few of the long waves on which they rest.", "The sums over the modes are given whether or not the crystal survives to each temperature, and leave out anharmonicity and thermal expansion.", "An instability between the calculated wavevectors could be missed, as could a weak one to a uniform strain.", "The Debye temperature is that of a Debye spectrum with the same mean frequency, and can lie far from the usual one, which rests on the sound waves.", "The dispersion's lines are in the reciprocal axes of the conventional cell, and run from Γ up to the wave that doubles the primitive cell. A point with * is interpolated, which is least sure for the lowest branches, and can make a real mode imaginary. At ζ = 0 the longitudinal modes have their shift for that direction. On a superlattice under 10 Å across, a low mode with * can be off by half or more, as one was in our test of HfVGe.", "Wavevectors q are in the reciprocal axes of the conventional cell. After ≡ comes the shortest equivalent one.", "The remaining notes are on the crystal's structure and ground state.", "r²SCAN puts Cu's and Ag's filled d levels too high, so such a compound's gap is typically 1 to 2 eV too narrow, and can close."], "structure": {"cell": {"a": 3.978, "b": 10.273, "c": 10.075}, "sites": [["Ag", "4c", 0, 0.0649, 0.25], ["Zn", "8f", 0, 0.3576, 0.061], ["F", "4c", 0, 0.3036, 0.25], ["F", "8f", 0, 0.1742, 0.5335], ["F", "8f", 0, 0.4533, 0.6162]], "relaxed_in": "r²SCAN", "starting_structure": "a calculated one from the Alexandria database"}, "values": {"has_imaginary_modes": false, "highest_frequency_cm-1": 490, "optical_frequencies_at_gamma_cm-1": [46, 54, 59, 61, 77, 77, 88, 96, 114, 117, 125, 135, 140, 145, 146, 148, 158, 179, 188, 188, 197, 203, 212, 212, 236, 249, 249, 250, 252, 258, 278, 278, 319, 342, 357, 361, 372, 375, 398, 424, 436, 440, 448, 449, 469], "highest_longitudinal_frequency_at_gamma_cm-1": 487, "frequencies_at_zone_boundary_cm-1": {"q = (1/2, 1/2, 1/2)": [26, 26, 48, 48, 79, 79, 96, 96, 102, 102, 126, 126, 145, 145, 165, 165, 175, 175, 187, 187, 208, 208, 214, 214, 220, 220, 228, 228, 243, 243, 256, 256, 289, 289, 291, 291, 316, 316, 332, 332, 380, 380, 418, 418, 466, 466, 490, 490], "q = (0, 0, 1/2)": [28, 28, 35, 35, 66, 66, 72, 72, 77, 77, 102, 102, 124, 124, 137, 137, 141, 141, 162, 162, 181, 181, 196, 196, 210, 210, 230, 230, 244, 244, 247, 247, 269, 269, 324, 324, 347, 347, 374, 374, 401, 401, 427, 427, 448, 448, 479, 479], "q = (1/2, 1/2, 0)": [33, 40, 41, 53, 79, 81, 90, 94, 102, 105, 116, 117, 147, 151, 157, 169, 176, 179, 187, 192, 200, 212, 213, 215, 217, 228, 229, 231, 234, 247, 252, 254, 258, 276, 289, 322, 326, 326, 338, 342, 369, 382, 404, 413, 468, 472, 488, 489], "q = (1, 0, 0) ≡ (0, 1, 0)": [40, 49, 50, 52, 57, 61, 69, 70, 73, 89, 116, 118, 124, 127, 133, 140, 142, 148, 148, 151, 156, 160, 181, 193, 198, 207, 218, 237, 252, 260, 261, 266, 291, 297, 322, 327, 359, 362, 369, 369, 370, 396, 418, 441, 450, 450, 451, 462], "q = (1, 0, 1/2) ≡ (0, 1, 1/2)": [44, 44, 52, 52, 66, 66, 68, 68, 79, 79, 121, 121, 123, 123, 138, 138, 145, 145, 153, 153, 164, 164, 168, 168, 199, 199, 242, 242, 246, 246, 286, 286, 295, 295, 312, 312, 340, 340, 370, 370, 396, 396, 426, 426, 451, 451, 461, 461]}, "dispersion_cm-1": {"(ζ, 0, 0)": {"ζ = 0": [0, 0, 0, 46, 54, 59, 61, 77, 77, 89, 96, 114, 117, 125, 140, 145, 146, 148, 150, 158, 179, 188, 188, 197, 203, 212, 213, 236, 249, 249, 252, 258, 277, 278, 303, 319, 342, 357, 361, 372, 398, 424, 436, 440, 448, 449, 467, 469], "ζ = 1/2*": [34, 40, 43, 54, 78, 81, 89, 94, 102, 105, 115, 117, 146, 148, 154, 171, 173, 179, 190, 194, 207, 213, 213, 215, 215, 228, 233, 233, 236, 244, 249, 250, 252, 281, 289, 322, 324, 331, 334, 342, 369, 382, 404, 413, 468, 472, 487, 490], "ζ = 1": [40, 49, 50, 52, 57, 61, 69, 70, 73, 89, 116, 118, 124, 127, 133, 140, 142, 148, 148, 151, 156, 160, 181, 193, 198, 207, 218, 237, 252, 260, 261, 266, 291, 297, 322, 327, 359, 362, 369, 369, 370, 396, 418, 441, 450, 450, 451, 462]}, "(0, ζ, 0)": {"ζ = 0": [0, 0, 0, 46, 54, 59, 61, 77, 82, 88, 96, 114, 117, 125, 135, 140, 146, 148, 151, 158, 179, 188, 188, 197, 203, 213, 215, 236, 249, 250, 251, 258, 277, 278, 319, 337, 342, 357, 372, 375, 398, 411, 431, 436, 440, 448, 449, 469], "ζ = 1/2*": [27, 27, 45, 55, 62, 66, 67, 74, 81, 84, 85, 115, 120, 126, 134, 137, 145, 145, 147, 155, 180, 183, 187, 191, 198, 199, 212, 237, 251, 255, 263, 265, 284, 287, 318, 335, 348, 358, 371, 373, 393, 397, 423, 440, 444, 449, 450, 466], "ζ = 1": [40, 49, 50, 52, 57, 61, 69, 70, 73, 89, 116, 118, 124, 127, 133, 140, 142, 148, 148, 151, 156, 160, 181, 193, 198, 207, 218, 237, 252, 260, 261, 266, 291, 297, 322, 327, 359, 362, 369, 369, 370, 396, 418, 441, 450, 450, 451, 462]}, "(0, 0, ζ)": {"ζ = 0": [0, 0, 0, 49, 54, 59, 61, 77, 77, 88, 109, 114, 117, 125, 135, 140, 145, 146, 148, 158, 179, 188, 196, 197, 203, 212, 216, 236, 249, 249, 250, 252, 258, 277, 319, 322, 342, 361, 372, 375, 396, 398, 424, 436, 448, 449, 469, 487], "ζ = 1/4*": [14, 18, 38, 41, 48, 64, 65, 73, 82, 82, 107, 110, 117, 129, 134, 139, 139, 145, 152, 168, 173, 189, 194, 201, 202, 212, 219, 239, 244, 248, 248, 249, 262, 275, 321, 324, 343, 356, 373, 375, 397, 401, 424, 433, 448, 449, 473, 485], "ζ = 1/2": [28, 28, 35, 35, 66, 66, 72, 72, 77, 77, 102, 102, 124, 124, 137, 137, 141, 141, 162, 162, 181, 181, 196, 196, 210, 210, 230, 230, 244, 244, 247, 247, 269, 269, 324, 324, 347, 347, 374, 374, 401, 401, 427, 427, 448, 448, 479, 479]}}, "density_of_states": {"bin_width_cm-1": 25, "percent_of_modes": [0, 6, 6, 8, 5, 6, 7, 8, 8, 8, 5, 4, 4, 5, 3, 3, 4, 2, 5, 3]}, "mean_frequency_cm-1": 226, "mean_frequency_by_element_cm-1": {"Ag": 81, "Zn": 188, "F": 270}, "debye_temperature_of_the_mean_frequency_K": 434, "widest_gap_cm-1": 0, "zero_point_energy_meV_per_atom": 42.0, "vibrational_free_energy_meV_per_atom": {"50 K": 41, "100 K": 38, "200 K": 22, "298 K": -4, "600 K": -124, "1000 K": -341}, "vibrational_entropy_J_per_K_mol_atoms": {"50 K": 3.5, "100 K": 9.7, "200 K": 21.0, "298 K": 29.3, "600 K": 45.6, "1000 K": 58.1}, "isochoric_heat_capacity_J_per_K_mol_atoms": {"50 K": 5.8, "100 K": 12.5, "200 K": 19.5, "298 K": 22.1, "600 K": 24.2, "1000 K": 24.7}, "isochoric_specific_heat_at_298_K_J_per_g_K": 0.53, "mean_on_site_force_constant_N_per_m": {"Ag": 60, "Zn": 171, "F": 99}, "rms_displacement_along_one_axis_at_298_K_Å": {"Ag": 0.152, "Zn": 0.102, "F": 0.133}, "rms_displacement_along_one_axis_at_0_K_Å": {"Ag": 0.051, "Zn": 0.044, "F": 0.067}, "rms_displacement_by_axis_at_298_K_Å": {"Ag": {"a": 0.106, "b": 0.167, "c": 0.175}, "Zn": {"a": 0.094, "b": 0.11, "c": 0.1}, "F": {"a": 0.142, "b": 0.129, "c": 0.129}}}, "ground_state": {"method": "r²SCAN", "program": "dft", "energy_above_hull_meV_per_atom": 34, "magnetic_order": "none"}, "notes_on_the_results": {"notes": ["The zone's boundary is listed only where a wave doubles the cell. The softest mode there has 68% of its kinetic energy on Ag and 29% on F. Ag moves furthest.", "The spectrum has no gap wider than 6 cm⁻¹."]}, "run_times": {"this_property": ["r²SCAN single point (16 atoms, 128 k-points): 29 s on 4 vCPUs (AMD EPYC).", "r²SCAN single point, 65 runs: from 10 s (16 atoms, 128 k-points) to 34 s (32 atoms, 64 k-points) on 16 vCPUs, summing to 22 min.", "r²SCAN DFPT permittivity and Born charges with their ground state (16 atoms, 80 k-points, further k-points of its own for the field's response): 51 s on 16 vCPUs (AMD EPYC).", "phonopy, phonon spectrum and thermal properties from given force constants (16 atoms): 5 s on 4 vCPUs (AMD EPYC).", "phonopy, phonon density of states from given force constants (16 atoms): 3 s on 4 vCPUs (AMD EPYC).", "phonopy, phonon dispersion from given force constants (16 atoms): 2 s on 4 vCPUs (AMD EPYC).", "Together these used 6.1 vCPU-hours."]}}